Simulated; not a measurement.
{"formula": "Zn5Al2S8", "space_group": "I-4m2", "property": "refractive index and optical absorption", "method": {"name": "r²SCAN by independent particles, moved to HSE06's gap, without excitons, local fields, phonons or spin–orbit coupling", "program": "dft", "known_error": "In our tests on 54 crystals with direct gaps over 1.2 eV, it missed the refractive index measured below the gap by 3% on average, while Abbe numbers were about a quarter too high, and absorption near the edge was often only half the measured."}, "notes": ["The onsets share the error of HSE06's gap. In our tests on 150 semiconductors to which it gave 1 to 4 eV, HSE06 missed the measured gap by 0.3 eV on average, and was up to about 1 eV too narrow in ionic ones.", "The remaining notes are on the crystal's structure and ground state.", "The gap in r²SCAN is typically 20 to 30% too narrow, by our tests."], "structure": {"cell": {"a": 7.563, "c": 10.525}, "sites": [["Zn", "2a", 0, 0, 0], ["Zn", "8h", 0.2377, 0.7377, 0.25], ["Al", "4f", 0, 0.5, 0.0085], ["S", "8i", 0.2446, 0, 0.6147], ["S", "8i", 0.2554, 0, 0.1247]], "relaxed_in": "r²SCAN", "starting_structure": "a calculated one, made by putting other elements into a structure from the Materials Project or the Crystallography Open Database and relaxing it with the learned potential PET-OMat"}, "values": {"refractive_index_at_long_wavelengths": 2.25, "electronic_permittivity": 5.07, "refractive_index_at_589_nm": 2.33, "birefringence_at_long_wavelengths": 0.003, "birefringence_at_589_nm": 0.003, "abbe_number": 22, "onset_of_direct_absorption_at_1_per_μm_eV": 3.65, "onset_above_band_gap_eV": 0.09, "onset_of_direct_absorption_at_10_per_μm_eV": 4.72, "direct_absorption_at_589_nm_per_μm": 0, "efficiency_of_an_ideal_solar_cell_0.5_μm_thick_by_direct_absorption_percent": 0.7}, "ground_state": {"method": "r²SCAN", "program": "dft", "energy_above_hull_meV_per_atom": 28, "magnetic_order": "none"}, "notes_on_the_results": {"notes": ["Every transition is moved up by 0.60 eV, which makes the least direct gap 3.55 eV, as in HSE06. That is also its band gap.", "The transition across r²SCAN's least direct gap, at Γ, is allowed: its Kane energy 2|p|²/m is 3.01 eV, as a mean over polarisations (4.5 across c and 0.00 along c). That is summed over the 2 transitions within about 0.03 eV of the lowest. Another strong transition lies only 0.07 eV higher, and isn't counted.", "The polarisations' onsets lie close together: their spread, from where one reaches 1 per μm to where all do, is 0.05 eV.", "Up to 11 eV, the mean ε₂, smoothed, has peaks of 14 at 6.8 eV and 9.3 at 8.7 eV."]}, "run_times": {"this_property": ["HSE06 single point with band energies (15 atoms, 3×3×3 k-mesh, bands at 3 k-points): 54 s on 16 vCPUs (Intel Xeon).", "r²SCAN single point with independent-particle optics, 2 runs (15 atoms, 75 k-points): 19 s (1 k-point for the optics, 28 empty bands) and 2.6 min (59 empty bands) on 4 vCPUs (AMD EPYC).", "Together these used 26 vCPU-minutes."]}}